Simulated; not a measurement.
{"formula": "GaPSe2S2", "space_group": "P222", "property": "band gap under pressure", "method": {"name": "r²SCAN+rVV10, from cells of slightly less and more volume with the shape and atoms relaxed, at 0 K", "program": "dft", "known_error": "In our tests of r²SCAN on nine mostly stiff crystals without moments, the gap's dE/d ln V was on average 1.0 eV from the measured one and its dE/dP 7 meV per GPa, though a soft crystal's error per GPa can be many times that."}, "notes": ["Its molecules, chains or layers are only weakly bound to one another, so the modulus, and any slope per GPa, is rough.", "The remaining notes are on the crystal's structure and ground state.", "The gap in r²SCAN+rVV10 is typically 20 to 30% too narrow, by our tests."], "caution": "Some of these results are doubtful; see the notes after them.", "structure": {"cell": {"a": 5.777, "b": 6.03, "c": 9.221}, "sites": [["Ga", "1a", 0, 0, 0], ["Ga", "1f", 0.5, 0, 0.5], ["P", "1b", 0.5, 0, 0], ["P", "1h", 0.5, 0.5, 0.5], ["Se", "4u", 0.2748, 0.2729, 0.3729], ["S", "4u", 0.2764, 0.1969, 0.8806]], "relaxed_in": "r²SCAN+rVV10", "starting_structure": "a calculated one, made by putting other elements into a structure from the Materials Project or the Crystallography Open Database and relaxing it with the learned potential PET-OMat"}, "values": {"gap_slope_with_pressure_meV_per_GPa": null, "gap_slope_with_log_volume_eV": null, "least_direct_gap_slope_with_log_volume_eV": null, "hydrostatic_bulk_modulus_GPa": 11.5}, "ground_state": {"method": "r²SCAN+rVV10", "program": "dft", "energy_above_hull_meV_per_atom": 54, "band_gap_eV": 1.87, "magnetic_order": "none"}, "notes_on_the_results": {"notes": ["With 2% less and more volume (steps of 0.02 in ln V), and the shape and atoms relaxed, the pressure changes by +0.25 and −0.21 GPa, which is a bulk modulus of 11.5 GPa. Each 1% of volume changes a by 0.03%, b by 0.11% and c by 0.86%.", "The r²SCAN+rVV10 gap changes by −37 meV when squeezed and by +9 meV when stretched. Those make no single slope. The squeezed side alone gives a dE/d ln V of 1.84 eV and the stretched side 0.44, and neither counts as a result.", "The least direct gap changes by −16 meV when squeezed and by +1 meV when stretched. Those make no single slope. The squeezed side alone gives a dE/d ln V of 0.80 eV and the stretched side 0.05, and neither counts as a result.", "Its elastic constants didn't settle whether the structure is mechanically stable, and these results are for it with its symmetry kept."]}, "run_times": {"this_property": ["r²SCAN+rVV10 relaxation in a fixed cell, 6 runs (12 atoms, 120 k-points): from 9 s (1 step) to 35 s (4 steps) on 16 vCPUs, summing to 1.7 min.", "r²SCAN+rVV10 single point with band energies, 3 runs (12 atoms, 36 k-points): from 17 s (bands at 48 k-points) to 30 s (bands at 74 k-points) on 16 vCPUs (Intel Xeon), summing to 64 s.", "Together these used 45 vCPU-minutes."]}}